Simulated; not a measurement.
{"material": "amorphous SiO₂/largely crystalline HfO₂ with an oxide layer of Pa, at 3.6×10¹⁴ cations/cm²", "family": "thinner and thicker dipole layers between amorphous silica and largely crystalline hafnia", "design": {"dopant": "Pa", "codopant": null, "share": 50, "cations": 4}, "added_cations_1e14_per_cm2": {"Pa": 3.63}, "method": "Learned potentials made this structure. NEP89 quenched the two films, and PET-MAD relaxed them, and then, with every mass set to 25 u, melted the middle of the stack at 5000 K, held it at 3200 K for 4.5 ps, cooled it to 1400 K in 9 ps and then to 100 K, and relaxed it. r²SCAN at 500 eV (PAW, Γ point, dipole correction) then relaxed it for up to 12 steps, towards 0.12 eV/Å. Atoms tagged 0 stayed where the potentials put them, and those tagged 2 moved as one body. The undoped stacks' and crystalline oxides' values were calculated beforehand in the DFT code, with the same PAW files. A threshold shift is the vacuum step of a blank, which is the same stack with a layer of HfO₂, less this stack's. The blank's layer has as many cations as this one. What HSE06 adds to the blank is taken from a blank with eight. No cell was tested for whether bonds still join the silica to the hafnia.", "check_against_measurements": "At this dose the method failed its check. With La, Al and Y, mean shifts from the blank were 0.165 V off, where predicting no shift gives 0.166, though the three came out in the measured order. From the stack with no layer, which wasn't the check's zero, they were 0.05 V off. The measured values were interpolated or scaled from other doses, and the other elements and quantities are unchecked at this one. No measured shift was compared for Pa.", "limits": "There is no silicon channel, gate metal or fixed charge, and the layer was put at the interface by hand. The potentials have no explicit long-range electrostatics. PET-MAD's energies favour large dipoles more than r²SCAN's do, so it probably exaggerates differences between layers. The slab's free faces can set its gap. The melt's height is fixed by an assumed volume for each oxide, which the added thickness mostly repeats.", "note": "This is one small glass. Its step scatters from glass to glass by 0.6 to 1.2 V, depending on the layer, so only the mean of many is a prediction. A state's shares are as the DFT code divides it among the atoms, and another division would give other shares.", "zero_of_the_shifts": "The blank only adds HfO₂ to HfO₂, which should shift nothing, yet its vacuum step lies 0.21 ± 0.05 V from that of the stack with no layer, for an unknown cause. So the zero of these shifts is unsure by about that much, and those from the blank were mostly more negative than the measured ones.", "threshold_shift_of_all_cells_V": {"mean": -0.233, "standard_error": 0.067, "cells": 126, "mean_from_the_stack_with_no_layer": -0.027}, "r2SCAN": {"vacuum_step_hafnia_less_silica_eV": -1.682, "slab_gap_eV": 1.985, "highest_filled_state_shares": {"O": 0.94, "Si": 0.0, "Hf": 0.06, "Pa": 0.0}, "lowest_empty_state_shares": {"O": 0.1, "Si": 0.0, "Hf": 0.02, "Pa": 0.89}, "threshold_shift_V": 1.357, "largest_force_left_eV_per_angstrom": 0.06, "dopants": {"Pa": {"effective_coordination_number": 4.92, "oxygen_bond_angstrom": 2.145, "share_of_its_oxygens_on_Si": 0.18, "share_of_its_oxygens_on_Hf": 0.76}}, "Si_O_Si_bridges": 44, "oxygens_on_one_Si": 8, "O_O_bonds": 0}, "structure_from_the_learned_potentials": {"cell_angstrom": [10.5, 10.5, 29.0], "elements": "O Si O O O O Si O O O Si O O O Si O O Si O Si O Si O O O Si O Si Si O Si Si O O O O Si O O O O O Si O O O O O Si Si Si Si O O O O O O O O Si O O Si Si Si O O Si O Si O Hf O O O Hf Hf Hf O O O Hf Hf O O O Hf Hf O O Hf O O O O Hf O O Hf Hf Hf O O O O O O Hf O Hf O O O O O Hf O Hf Hf O Hf O Hf O O O O O O Hf O Hf O O O O O Hf Hf O O O O O O Pa Pa O O Pa O Pa O O O O O", "tags": "10101111011001011011101010001011110111000010000100101010010000010110110022222221112212211212111112211222112221112121212121212121221122121211121111111111111111", "positions_angstrom": [[9.836, 8.734, 17.461], [9.276, 6.598, 9.174], [9.174, 0.001, 10.451], [2.996, 5.014, 5.457], [7.626, 1.64, 11.726], [5.171, 7.758, 11.089], [0.594, 1.759, 12.798], [10.005, 8.374, 11.736], [1.563, 6.036, 7.188], [8.66, 6.406, 10.649], [10.408, 9.861, 11.293], [9.256, 2.443, 7.742], [2.486, 1.594, 9.182], [9.084, 6.264, 13.179], [8.118, 1.306, 7.631], [6.539, 9.984, 10.731], [3.15, 6.062, 11.387], [5.619, 5.34, 8.728], [3.36, 0.545, 11.66], [2.671, 0.283, 10.174], [9.778, 2.579, 13.208], [3.418, 9.474, 7.712], [4.482, 3.066, 13.683], [8.483, 7.932, 8.656], [5.172, 9.566, 12.971], [4.455, 5.193, 6.16], [5.246, 6.572, 5.798], [1.819, 4.564, 6.525], [3.631, 10.154, 13.024], [4.248, 5.209, 7.818], [2.959, 3.191, 14.087], [0.302, 3.596, 10.613], [0.633, 2.29, 16.485], [2.273, 4.466, 13.402], [0.328, 7.123, 9.121], [9.198, 3.513, 10.907], [6.101, 8.865, 11.804], [0.832, 4.97, 11.25], [0.644, 3.569, 9.029], [4.739, 2.2, 7.874], [10.146, 8.079, 6.747], [4.772, 8.794, 7.136], [8.8, 7.301, 12.011], [6.522, 4.073, 8.209], [7.016, 1.912, 6.597], [3.622, 9.763, 9.314], [6.17, 6.789, 8.256], [9.87, 8.242, 14.77], [5.922, 2.996, 7.118], [5.887, 7.631, 6.883], [7.664, 0.61, 10.482], [8.675, 8.676, 7.23], [1.237, 10.035, 10.395], [8.685, 10.321, 7.279], [2.772, 3.232, 15.727], [0.257, 4.085, 6.422], [2.465, 3.141, 7.046], [4.525, 9.298, 19.809], [2.119, 8.528, 7.565], [7.323, 1.287, 9.046], [10.026, 3.853, 7.875], [3.101, 0.407, 6.978], [5.366, 3.873, 5.858], [4.75, 6.241, 11.448], [0.922, 7.451, 7.627], [8.475, 2.918, 12.267], [7.473, 3.757, 13.167], [9.201, 5.213, 8.276], [1.905, 5.575, 12.273], [5.387, 5.272, 10.304], [3.167, 1.871, 7.726], [7.318, 8.254, 6.393], [9.671, 2.417, 22.013], [8.316, 9.421, 23.474], [3.065, 5.917, 23.483], [8.315, 5.916, 23.475], [9.684, 5.916, 22.006], [7.014, 4.164, 23.112], [9.683, 9.418, 22.004], [3.902, 7.712, 14.908], [7.262, 5.871, 15.132], [2.696, 8.787, 16.875], [1.769, 7.666, 23.113], [7.02, 7.667, 23.104], [7.291, 8.856, 19.106], [8.257, 0.681, 21.523], [5.866, 2.419, 23.541], [9.266, 6.224, 15.145], [5.694, 7.645, 19.422], [3.007, 4.159, 21.532], [7.67, 3.813, 17.619], [1.761, 0.669, 23.12], [9.819, 5.967, 19.888], [9.713, 9.449, 19.842], [10.252, 4.054, 18.098], [4.3, 0.576, 17.008], [1.155, 9.432, 18.059], [0.613, 2.417, 23.543], [5.536, 4.165, 21.728], [1.127, 4.338, 16.611], [8.674, 4.285, 19.327], [4.431, 5.917, 22.011], [0.288, 4.164, 21.73], [5.876, 5.922, 23.533], [3.561, 0.173, 14.609], [8.584, 6.606, 17.147], [3.02, 7.669, 21.529], [5.535, 0.671, 21.728], [4.419, 2.418, 22.02], [9.022, 2.378, 19.874], [8.152, 0.479, 19.416], [5.43, 7.314, 17.464], [5.877, 9.416, 23.534], [2.362, 4.961, 18.104], [5.546, 7.669, 21.717], [0.162, 0.198, 12.696], [7.014, 0.67, 23.112], [1.505, 7.68, 19.028], [4.431, 9.419, 22.012], [9.14, 2.664, 16.599], [3.057, 2.42, 23.501], [8.88, 7.624, 18.959], [8.258, 4.158, 21.524], [6.654, 5.609, 17.04], [0.624, 5.921, 23.537], [1.856, 1.94, 13.821], [3.065, 9.42, 23.485], [2.153, 0.645, 18.249], [0.287, 0.671, 21.729], [3.006, 0.681, 21.534], [2.353, 1.136, 16.213], [8.552, 1.35, 15.191], [1.762, 4.164, 23.119], [8.308, 2.419, 23.492], [6.34, 0.859, 18.905], [0.298, 7.668, 21.72], [4.259, 2.434, 19.962], [8.271, 7.669, 21.519], [4.357, 0.77, 19.088], [5.917, 4.488, 14.124], [4.247, 6.15, 19.879], [0.623, 9.414, 23.536], [9.005, 0.817, 17.622], [5.374, 4.525, 16.044], [7.171, 6.081, 19.215], [0.936, 6.28, 15.89], [2.119, 5.936, 19.785], [8.996, 9.94, 15.804], [5.264, 5.844, 12.903], [2.447, 9.057, 13.034], [1.713, 8.027, 14.75], [1.044, 2.342, 11.348], [4.807, 9.104, 16.097], [1.287, 6.741, 13.165], [9.784, 4.305, 15.515], [7.457, 8.184, 12.387], [6.882, 9.379, 15.804], [0.866, 10.211, 15.972]]}, "structure_after_r2SCAN": {"cell_angstrom": [10.5, 10.5, 29.0], "elements": "O Si O O O O Si O O O Si O O O Si O O Si O Si O Si O O O Si O Si Si O Si Si O O O O Si O O O O O Si O O O O O Si Si Si Si O O O O O O O O Si O O Si Si Si O O Si O Si O Hf O O O Hf Hf Hf O O O Hf Hf O O O Hf Hf O O Hf O O O O Hf O O Hf Hf Hf O O O O O O Hf O Hf O O O O O Hf O Hf Hf O Hf O Hf O O O O O O Hf O Hf O O O O O Hf Hf O O O O O O Pa Pa O O Pa O Pa O O O O O", "tags": "10101111011001011011101010001011110111000010000100101010010000010110110022222221112212211212111112211222112221112121212121212121221122121211121111111111111111", "positions_angstrom": [[9.924, 8.748, 17.387], [9.276, 6.598, 9.174], [9.209, 0.022, 10.408], [2.996, 5.014, 5.457], [7.673, 1.608, 11.747], [5.183, 7.761, 11.055], [0.626, 1.783, 12.773], [10.0, 8.394, 11.712], [1.563, 6.036, 7.188], [8.661, 6.396, 10.643], [10.42, 9.878, 11.272], [9.256, 2.443, 7.742], [2.486, 1.594, 9.182], [9.148, 6.269, 13.154], [8.118, 1.306, 7.631], [6.588, 9.966, 10.716], [3.158, 6.084, 11.36], [5.619, 5.34, 8.728], [3.402, 0.561, 11.631], [2.685, 0.289, 10.163], [9.818, 2.611, 13.193], [3.418, 9.474, 7.712], [4.543, 3.085, 13.622], [8.483, 7.932, 8.656], [5.216, 9.559, 12.945], [4.455, 5.193, 6.16], [5.246, 6.572, 5.798], [1.819, 4.564, 6.525], [3.675, 10.152, 12.972], [4.248, 5.209, 7.818], [3.018, 3.196, 14.023], [0.31, 3.616, 10.608], [0.742, 2.308, 16.448], [2.307, 4.463, 13.359], [0.328, 7.123, 9.121], [9.207, 3.504, 10.888], [6.132, 8.846, 11.77], [0.823, 4.995, 11.249], [0.644, 3.569, 9.029], [4.739, 2.2, 7.874], [10.146, 8.079, 6.747], [4.772, 8.794, 7.136], [8.821, 7.296, 11.991], [6.522, 4.073, 8.209], [7.016, 1.912, 6.597], [3.622, 9.763, 9.314], [6.17, 6.789, 8.256], [9.948, 8.248, 14.748], [5.922, 2.996, 7.118], [5.887, 7.631, 6.883], [7.693, 0.612, 10.473], [8.675, 8.676, 7.23], [1.26, 10.038, 10.4], [8.685, 10.321, 7.279], [2.867, 3.231, 15.667], [0.257, 4.085, 6.422], [2.465, 3.141, 7.046], [4.669, 9.339, 19.749], [2.119, 8.528, 7.565], [7.323, 1.287, 9.046], [10.026, 3.853, 7.875], [3.101, 0.407, 6.978], [5.366, 3.873, 5.858], [4.758, 6.248, 11.432], [0.922, 7.451, 7.627], [8.502, 2.914, 12.251], [7.497, 3.768, 13.129], [9.201, 5.213, 8.276], [1.919, 5.593, 12.252], [5.393, 5.263, 10.306], [3.167, 1.871, 7.726], [7.318, 8.254, 6.393], [9.794, 2.443, 21.942], [8.439, 9.447, 23.402], [3.188, 5.942, 23.412], [8.438, 5.942, 23.404], [9.806, 5.942, 21.935], [7.137, 4.19, 23.041], [9.806, 9.444, 21.933], [3.961, 7.75, 14.844], [7.349, 5.843, 15.098], [2.768, 8.876, 16.758], [1.892, 7.692, 23.042], [7.144, 7.693, 23.033], [7.424, 8.894, 19.076], [8.38, 0.707, 21.452], [5.989, 2.445, 23.47], [9.355, 6.22, 15.112], [5.814, 7.68, 19.352], [3.13, 4.185, 21.461], [7.779, 3.847, 17.565], [1.884, 0.695, 23.049], [9.965, 6.003, 19.809], [9.882, 9.471, 19.759], [10.361, 4.071, 18.028], [4.436, 0.549, 16.937], [1.208, 9.484, 18.008], [0.736, 2.443, 23.471], [5.659, 4.19, 21.657], [1.237, 4.358, 16.54], [8.801, 4.312, 19.253], [4.554, 5.943, 21.939], [0.41, 4.19, 21.659], [5.998, 5.948, 23.462], [3.632, 0.185, 14.556], [8.679, 6.614, 17.1], [3.143, 7.695, 21.458], [5.658, 0.697, 21.657], [4.542, 2.444, 21.948], [9.156, 2.402, 19.793], [8.303, 0.503, 19.352], [5.562, 7.404, 17.388], [6.0, 9.441, 23.463], [2.408, 5.065, 18.047], [5.669, 7.694, 21.645], [0.167, 0.228, 12.673], [7.137, 0.696, 23.041], [1.649, 7.759, 18.956], [4.554, 9.444, 21.941], [9.25, 2.679, 16.56], [3.18, 2.446, 23.43], [8.99, 7.644, 18.888], [8.381, 4.184, 21.453], [6.726, 5.621, 16.995], [0.747, 5.946, 23.466], [1.908, 1.941, 13.78], [3.188, 9.446, 23.413], [2.253, 0.669, 18.176], [0.41, 0.697, 21.658], [3.129, 0.706, 21.463], [2.433, 1.134, 16.151], [8.635, 1.386, 15.16], [1.886, 4.19, 23.048], [8.431, 2.445, 23.421], [6.502, 0.912, 18.848], [0.421, 7.694, 21.649], [4.414, 2.464, 19.881], [8.394, 7.695, 21.448], [4.526, 0.803, 19.022], [5.961, 4.517, 14.092], [4.329, 6.2, 19.798], [0.746, 9.44, 23.465], [9.161, 0.817, 17.55], [5.422, 4.557, 16.024], [7.272, 6.126, 19.167], [1.026, 6.299, 15.828], [2.209, 6.014, 19.744], [9.078, 9.96, 15.716], [5.268, 5.879, 12.9], [2.482, 9.07, 12.996], [1.785, 8.059, 14.74], [1.076, 2.368, 11.331], [4.917, 9.143, 15.972], [1.351, 6.76, 13.179], [9.903, 4.309, 15.463], [7.462, 8.144, 12.378], [7.007, 9.373, 15.731], [0.907, 10.244, 15.89]]}, "run_times": ["melt and quench of 2 cells with the learned potential PET-MAD, 64 runs (158 atoms): 2,570 to 5,644 s each on 4 vCPUs (AMD EPYC, Intel Xeon).", "r²SCAN relaxation, 128 runs (158 atoms): 248 to 4,506 s each on 16 vCPUs (AMD EPYC, Intel Xeon).", "HSE06 single point, 4 runs (158 atoms): 393 to 903 s each on 16 vCPUs (AMD EPYC, Intel Xeon)."]}